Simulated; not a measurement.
{"formula": "Rh2InGa", "space_group": "P4/mmm", "property": "relaxed structure and formation energy", "method": {"name": "r²SCAN", "program": "dft", "known_error": "On alloys and other crystals with few anions or none in our tests, it missed measured formation enthalpies by 0.05 eV per atom and volumes by 1.5% on average. Its competing phases and elements may have used one too. Put on one zero, their energies agreed within 0.13 meV per atom in nine of ten, but about one magnetic run in fifty ended in another state."}, "notes": ["A learned potential took the relaxation's first steps, and DFT finished it. No distortion of lower symmetry was looked for, except any that an order of spins or orbitals brings, so the crystal may be unstable against one.", "The hull is built from a list of measured and predicted phases of these elements, in the same method. Most of those were relaxed by a learned potential and then loosely by DFT, which in a few left the potential's cell as it was.", "In our tests the cohesive energies of 22 transition metals missed by 0.4 eV per atom on average, and a compound carries its elements' errors in proportion.", "The states at the Fermi level are averaged over about 0.1 eV.", "The formation energy is relative to fcc Rh, tetragonal In and α-Ga.", "Our list of phases has no other structure of this formula, so none was compared."], "values": {"formation_energy_eV_per_atom": -0.618, "energy_above_hull_meV_per_atom": 9, "cohesive_energy_eV_per_atom": 4.65, "band_gap_eV": 0.0, "states_at_fermi_level_per_eV_per_atom": 0.3, "unenhanced_sommerfeld_coefficient_mJ_per_K2_per_mol_of_atoms": 0.72, "density_g_per_cm3": 10.81, "volume_Å3_per_atom": 14.99, "magnetic_order": "none", "dimensions_of_bonding": 3, "is_polar": false, "nearest_neighbours_Å": {"Rh–Ga": 2.59, "Rh–In": 2.81}, "neighbours": {"Rh": "4 Ga at 2.59 Å, 4 In at 2.81 Å and 5 Rh (1 at 2.97 and 4 at 3.01 Å)", "In": "8 Rh at 2.81 Å and 4 In at 3.01 Å", "Ga": "8 Rh at 2.59 Å and 4 Ga at 3.01 Å"}, "shortest_distances_of_other_pairs_Å": {"In–Ga": 3.32}, "lowest_mixture_of_other_formulas": [{"formula": "Rh5InGa4", "space_group": "P4/mmm", "share_of_atoms": 0.625, "formation_energy_eV_per_atom": -0.693, "structure_is_from": "OQMD"}, {"formula": "RhIn", "space_group": "Pm-3m", "share_of_atoms": 0.375, "formation_energy_eV_per_atom": -0.515, "structure_is_from": "the Materials Project"}], "energy_above_that_mixture_meV_per_atom": 9}, "structure": {"cell": {"a": 3.007, "c": 6.634}, "sites": [["Rh", "2g", 0, 0, 0.2764], ["In", "1c", 0.5, 0.5, 0], ["Ga", "1d", 0.5, 0.5, 0.5]], "relaxed_in": "r²SCAN", "before_relaxation": {"source": "a calculated one from the Alexandria database", "space_group": "P4/mmm", "cell": {"a": 3.03, "c": 6.735}, "sites": [["Rh", "2g", 0, 0, 0.2764], ["In", "1c", 0.5, 0.5, 0], ["Ga", "1d", 0.5, 0.5, 0.5]]}}, "notes_on_the_results": {"notes": ["The relaxed crystal is itself among the listed phases, one from Alexandria.", "No lower state came from starting with parallel spins."]}, "run_times": {"relaxation_and_ground_state": ["The learned potential PET-MAD, first guess at the structure, which DFT may not use (4 atoms): 11 s on 4 vCPUs (Intel Xeon).", "r²SCAN single point, 4 runs (4 atoms): from 5 s (512 k-points, light settings) to 10 s (512 k-points, spin-polarised, light settings) on 4 vCPUs (AMD EPYC), summing to 31 s.", "r²SCAN relaxation (4 atoms, 576 k-points, 5 steps): 11 s on 4 vCPUs (AMD EPYC).", "r²SCAN relaxation (4 atoms, 3,388 k-points, 4 steps): 8 s on 16 vCPUs (AMD EPYC).", "r²SCAN single point with band energies (4 atoms, 726 k-points, bands at 325 k-points): 15 s on 4 vCPUs (AMD EPYC).", "Together these used 6.7 vCPU-minutes."]}}